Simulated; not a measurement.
{"formula": "Sr3Mg2In3", "space_group": "Immm", "property": "orbital make-up of the electronic states", "method": {"name": "r²SCAN, with Löwdin's projections of the states", "program": "our DFT code", "known_error": "In our tests on 61 crystals, our DFT code and VASP agreed within 0.05 eV on a centre and 1 point on a share nine times in ten, but another choice of orbitals often changes a share by 10 to 60% of itself, and typically moves a centre by 0.1 eV, or by 0.3 for an early metal's d and 0.7 for a metal's p."}, "notes": ["Our DFT code projects the states on free atoms' orbitals, made orthogonal by Löwdin's method, and our own script averages over energy, so counts and shares are approximate.", "A shell's centre is the mean energy of the middle 80% of its filled states, over all its element's atoms, and its marks are the means around their 10% and 90% points. Its count includes its share of the bonds, so a formally empty shell has one too.", "Energies are from the Fermi level, and states are counted down to −17 eV. A shell may have gaps between its marks, so its centre is a mean and needn't be a level. Weight in a distant band can pull a mark far out, and the centre too.", "Densities of states are of both spins, and are converged to about 5%, except beside narrow peaks and in dips. Those at the Fermi level are averaged over about 0.1 eV, so beside a steep edge they take in its tail.", "The rest of the states lies in shells that aren't named, such as most elements' outer s, or in no orbital, as between the atoms. Most metals' empty p shells aren't projected on, so their neighbours' counts and shares take in part of that weight.", "The empty d shell of Sr is projected on for the shares, and not for the counts.", "The d shell of Sr is wide enough to take in part of the neighbours' states, so its weight at the Fermi level can be too high.", "These states are calculated without spin–orbit coupling, which would split In 5p."], "structure": {"cell": {"a": 4.856, "b": 5.217, "c": 18.982}, "sites": [["Sr", "2a", 0, 0, 0], ["Sr", "4j", 0.5, 0, 0.3688], ["Mg", "4i", 0, 0, 0.245], ["In", "2c", 0.5, 0.5, 0], ["In", "4j", 0.5, 0, 0.1513]], "relaxed_in": "r²SCAN", "starting_structure": "a calculated one from the Alexandria database"}, "values": {"filled_shells": {"In 5s": {"electrons_per_atom": 1.6, "centre_eV": -5.2, "lower_mark_eV": -6.4, "upper_mark_eV": -2.2}, "In 5p": {"electrons_per_atom": 3.1, "centre_eV": -1.43, "lower_mark_eV": -3.5, "upper_mark_eV": -0.3}}, "states_at_the_fermi_level_per_eV_per_atom": 0.4, "mean_states_per_eV_per_atom_in_ranges_from_the_fermi_level": {"−1.5 to 0 eV": 0.62, "−0.3 to 0 eV": 0.44, "0 to 0.3 eV": 0.38, "0 to 1.5 eV": 0.46}, "shares_at_the_fermi_level_percent": {"In 5p": 50, "Sr 4d": 39, "In 5s": 4, "the rest": 8}, "states_at_the_fermi_level_per_eV_per_atom_of_its_element": {"Sr 4d": 0.42, "In 5s": 0.038, "In 5p": 0.53}}, "ground_state": {"method": "r²SCAN", "program": "our DFT code", "energy_above_hull_meV_per_atom": 103, "magnetic_order": "none"}, "notes_on_the_results": {"notes": ["Within 1.5 eV of the Fermi level the density of states, per eV and atom and averaged over about 0.1 eV, is highest (0.75) at −0.90 eV. It stays above half of that from −1.63 to +0.18 eV, which reaches beyond those 1.5 eV. Within 1.5 eV of the Fermi level it is lowest (0.31) at +0.50 eV.", "The remaining notes are on the crystal's structure and ground state.", "Another structure of this formula, one from Alexandria in space group Cmcm, lies 72 meV per atom below the crystal."]}, "run_times": {"this_property": ["Our DFT code, r²SCAN single point with density of states, 2 runs (8 atoms, 8×8×8 k-mesh, 14×14×14 k-mesh for the density of states): 53 to 81 s each on 16 vCPUs (Intel Xeon).", "Of these, the runs added for the analysis of the shells (methods run: r²SCAN) used 14 vCPU-minutes.", "Of these, the runs added for the analysis of the Fermi level (methods run: r²SCAN) used 22 vCPU-minutes.", "A calculation may also rest on runs that weren't added for it."]}}